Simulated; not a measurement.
{"formula": "Ba2Cu3ZnGe4", "space_group": "P-4m2", "property": "electric field gradients and quadrupole couplings", "method": {"name": "r²SCAN", "program": "dft", "known_error": "In our tests on 74 crystals, 83 quadrupole couplings of various elements lay typically 10% from the measured ones, and within 25% four times in five, though small ones can be far off."}, "notes": ["The gradients are for atoms at rest. Vzz is the tensor's principal value of largest size. A coupling is the size of eQVzz/h, for the isotope's tabulated quadrupole moment Q (Stone, IAEA, INDC(NDS)-0833, 2021). A site's number counts its element's sites in the structure's order."], "caution": "Some of these results are doubtful; see the notes after them.", "values": {"sites": {"Ba": {"Vzz_1e21_V_per_m2": 4.01, "asymmetry": 0.58, "isotope": "137Ba", "quadrupole_coupling_size_MHz": 22.9, "highest_NQR_line_MHz": 12.1}, "Cu1": {"Vzz_1e21_V_per_m2": -0.38, "asymmetry": 0.0, "Vzz_axis": "along c", "isotope": "63Cu", "quadrupole_coupling_size_MHz": 2.03, "highest_NQR_line_MHz": 1.01}, "Cu2": {"Vzz_1e21_V_per_m2": -0.96, "asymmetry": 0.19, "Vzz_axis": "along c (towards a neighbouring Ge)", "isotope": "63Cu", "quadrupole_coupling_size_MHz": 5.12, "highest_NQR_line_MHz": 2.58}, "Zn": {"Vzz_1e21_V_per_m2": -1.12, "asymmetry": 0.0, "isotope": "67Zn", "quadrupole_coupling_size_MHz": 3.32, "highest_NQR_line_MHz": 0.995}, "Ge1": {"Vzz_1e21_V_per_m2": -12.9, "asymmetry": 0.0, "isotope": "73Ge", "quadrupole_coupling_size_MHz": 61.2, "highest_NQR_line_MHz": 10.2}, "Ge2": {"Vzz_1e21_V_per_m2": -12.0, "asymmetry": 0.0, "isotope": "73Ge", "quadrupole_coupling_size_MHz": 57.1, "highest_NQR_line_MHz": 9.52}, "Ge3": {"Vzz_1e21_V_per_m2": 2.53, "asymmetry": 0.13, "isotope": "73Ge", "quadrupole_coupling_size_MHz": 12.0, "highest_NQR_line_MHz": 2.0}}}, "structure": {"cell": {"a": 4.382, "c": 10.566}, "sites": [["Ba", "2g", 0, 0.5, 0.25], ["Cu", "1a", 0, 0, 0], ["Cu", "2g", 0, 0.5, 0.6212], ["Zn", "1b", 0.5, 0.5, 0], ["Ge", "1c", 0.5, 0.5, 0.5], ["Ge", "1d", 0, 0, 0.5], ["Ge", "2g", 0, 0.5, 0.8713]], "relaxed_in": "r²SCAN", "starting_structure": "a calculated one from the Alexandria database"}, "ground_state": {"method": "r²SCAN", "program": "dft", "energy_above_hull_meV_per_atom": 71, "magnetic_order": "none"}, "notes_on_the_results": {"notes": ["At Cu2, a coarser mesh of k-points changes the gradient by 9%.", "By Löwdin's projections, Cu1's d orbitals hold 9.71 electrons, and dxy + dx²−y² − (dxz + dyz)/2 − dz² is +0.01, with z along the axis of Vzz; Cu2's d orbitals hold 9.68 electrons, and dxy + dx²−y² − (dxz + dyz)/2 − dz² is −0.03, with z along the axis of Vzz. These counts move charge from anions to cations, so they compare only between sites with like neighbours, and to about 0.03 electron. A positive imbalance makes Vzz more positive, but uneven p orbitals, which aren't counted, often outweigh it.", "At Ba, Zn, Ge1, Ge2 and Ge3, a coarser mesh of k-points may change the gradient by up to a quarter, or by 0.04 × 10²¹ V/m² where it is small."]}, "run_times": {"this_property": ["r²SCAN single point with electric field gradients, 2 runs (10 atoms): 21 s (968 k-points) and 38 s (1,960 k-points) on 16 vCPUs (AMD EPYC).", "r²SCAN single point (10 atoms, 432 k-points): 49 s on 4 vCPUs (AMD EPYC).", "Together these used 19 vCPU-minutes."]}}